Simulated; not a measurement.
{"formula": "BaTiO3", "space_group": "R3m", "property": "point defect", "of": {"defect": "interstitial Ba"}, "method": {"name": "HSE06 supercell at one k-point, with the atoms relaxed from where r²SCAN left them after a search in PBEsol, and corrected for its size, with r²SCAN's changes of energy in a larger supercell of 130 atoms", "program": "VASP 6.6.1, with our DFT code for the band gap and the permittivities, and pydefect 0.10.1 for the correction", "known_error": "This sort of defect wasn't checked systematically, but donors' levels deeper than 0.1 eV were 0.3 eV from measured ones on average, and anion vacancies' 0.5 eV; those tests had no larger supercell and no relaxation in the hybrid."}, "notes": ["Charges from +2 to 0 were calculated, in a supercell of 60 atoms whose images lie 9.8 Å apart. There, at one mean-value k-point, away from Γ, VASP relaxed twelve defect structures with PBEsol, and then, with r²SCAN, the best at each charge that the defect held. A relaxation stops, often at its first step in the second functional, once it is predicted to gain under 4 meV more in the first or 8 meV in the second, and that gain is counted. One that runs out of steps may have up to 50 meV left. The size correction (after Kumagai and Oba) uses a static permittivity of 24 to 46 by axis.", "In such a compound of Ti, HSE06's gap may be too wide as well as too narrow, and the levels' depths err with it.", "The remaining notes are on the crystal's structure and ground state.", "The gap in r²SCAN is typically 20 to 30% too narrow, by our tests."], "caution": "Some of these results are doubtful; see the notes after them.", "values": {"host_band_gap_eV": 4.2, "stable_charges": null, "transition_levels": [{"charges": "+2/+1", "above_valence_band_eV": 3.39, "below_conduction_band_eV": 0.81}, {"charges": "+1/0", "above_valence_band_eV": null, "below_conduction_band_eV": null}], "capture_of_a_carrier": {"charge_before": 1, "captures": "hole", "zero_phonon_line_eV": 3.39, "relaxation_energy_eV": 0.93, "mean_phonon_energy_meV": 79, "huang_rhys_factor": 11.7, "classical_barrier_to_nonradiative_capture_eV": 1.63, "emission_peak_if_radiative_eV": 2.46, "emission_width_at_300_K_eV": 0.67}}, "structure": {"cell": {"a": 5.68, "c": 6.994}, "sites": [["Ba", "3a", 0, 0, 0], ["Ti", "3a", 0, 0, 0.4865], ["O", "9b", 0.1635, 0.8365, 0.3496]], "relaxed_in": "r²SCAN", "starting_structure": "a measured one from the Crystallography Open Database"}, "ground_state": {"method": "r²SCAN", "program": "our DFT code", "energy_above_hull_meV_per_atom": 0, "magnetic_order": "none"}, "notes_on_the_results": {"notes": ["VASP then relaxed the perfect cell and two of the defect's structures in HSE06, on the same lattice. The perfect cell's atoms moved by up to 0.03 Å, which gained 0.13 eV, and the defect's structures were given the same moves beforehand. The valence-band top is the perfect cell's highest level, moved by r²SCAN's step from its k-point to the true top. The gap of 4.20 eV is HSE06's by our DFT code on r²SCAN's structure, plus the 0.24 eV by which relaxing widened it at the cell's k-point.", "The study in r²SCAN has these doubts. A separate search, for the crystal's doping limits, found this defect lower in the first supercell, with a formation energy at the valence-band top of 2.46 eV at a charge of +3. So which charges are stable isn't settled, nor is any level or energy that this undercuts. By this method an electron also traps itself in the perfect crystal, by 0.27 eV, so no more than the rest of its depth binds it to the defect. The hybrid started only from its structures, so a level beside a charge of +3 isn't settled here either.", "With r²SCAN, VASP also relaxed the states that are stable or nearly so in a larger supercell, of 130 atoms whose images lie 12.7 Å apart, and corrected them likewise. That changed their energies by −0.32 eV at +2 and −0.50 eV at +1. HSE06 wasn't run in that cell, and its energies at those charges are given the same changes. A still larger cell might move a level by up to as much again, either way.", "As the Fermi level rises through the gap, the defect's charge seems to go from +2 to +1, then 0. (+2/+1) lies 3.39 eV above the valence-band top and 0.81 eV below the conduction-band bottom. (+1/0) isn't settled: at a charge of 0, a further electron may well be held like the one before it, but this method can't show by how much. It isn't known whether the defect can turn negative.", "Counting from the valence-band top, the study from r²SCAN's energies, in HSE06's gap of 3.96 eV on r²SCAN's structure, has (+2/+1) at 3.51 eV; (+1/0) not settled. That study's energy at a charge of +1 isn't plain r²SCAN's, whose self-interaction tends to spread a carrier. The trapped electron's energy is taken from its orbital, as calculated in the same structure without that carrier.", "At a charge of +2, it has 5 O at 2.28 to 2.75 Å and 1 Ti at 2.77 Å, and one O atom has moved 0.9 Å away from it. At a charge of +1, with one unpaired electron and 71% of the atoms' spin on one Ti, it has 4 O at 2.28 to 2.59 Å and 1 Ti at 2.75 Å, and one O atom has moved 0.8 Å away from it.", "The defect's own relaxation in HSE06 gained 0.06 eV at +2 and 0.13 eV at +1. With self-interaction taken out, the study in r²SCAN traps an electron 0.45 eV from the conduction-band bottom, at a charge of +1. Methods can differ by half an eV or more on such a carrier, even on one structure.", "At a charge of +1 the defect can capture a hole from the valence-band top, which frees 3.39 eV. The atoms then move, by 1.8 amu^½ Å in mass-weighted distance, and give 0.93 eV to phonons, so the emission peaks at 2.46 eV. Of that relaxation, 0.25 eV is the correction for the cell's size, mostly for the ions' polarisation beyond it. The motion and its forces are only those within the cell. By the forces that set off that motion, the phonons' mean energy is 79 meV, and so the Huang–Rhys factor is 12. That makes the band 0.64 eV wide at half its height in the cold, and 0.67 eV at 300 K. The two states' parabolas cross 1.6 eV up, which is the classical barrier to capture without light. Any error in HSE06's gap passes into these energies. Stiff modes rule the phonons' mean energy, so the Huang–Rhys factor is a lower bound. In our one test, HSE06 put the emission of C in GaN 0.6 eV too low.", "Only its likeliest places were calculated, so a lower one may have been missed. At a charge of +1 the larger supercell changed the energy by far more than is usual, so the two cells may have relaxed to different structures, and the energies and levels there are less sure. Only the nearest neighbours are listed, so longer bonds may be left out."]}, "run_times": {"this_property": ["Our DFT code, r²SCAN single point, 2 runs (5 atoms): 6 s (128 k-points) and 8 s (9×9×9 k-mesh) on 4 vCPUs (AMD EPYC).", "Our DFT code, HSE06 single point with band energies (5 atoms, 128 k-points, bands at 2 k-points): 14 s on 16 vCPUs (AMD EPYC).", "Our DFT code, r²SCAN single point with band energies (5 atoms, 250 k-points, bands at 4 k-points): 6 s on 4 vCPUs (AMD EPYC).", "Our DFT code, r²SCAN DFPT Γ-point phonons, permittivity and Born charges with their ground state (5 atoms, 128 k-points, 128-point k-mesh for the density and further k-points of its own for the field's response): 19 s on 4 vCPUs (AMD EPYC).", "pydefect, finite-size charge corrections, 22 runs: 2 to 4 s each on 4 vCPUs, summing to 57 s.", "Its runs, timed or not, include those on the perfect crystal, and the semilocal search for the defect's structures."]}}